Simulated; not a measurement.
{"formula": "CsI", "space_group": "Pm-3m", "property": "sound speeds, the Debye temperature, and rough estimates of the thermal conductivity", "method": {"name": "Christoffel's equation for sound, starting from the crystal as relaxed in optB86b-vdW", "program": "VASP 6.6.1", "run_in": "optB86b-vdW", "by_quantity": ["Debye temperature, longitudinal speed of sound, transverse speed of sound: optB86b-vdW, from the elastic constants"], "in_general": "The elastic constants, from strained cells in the ground state's own method, give the speeds and the Debye temperature. Cahill's model gives the conductivity of a glass, and Slack's formula a rough one for the crystal, with no scattering calculated and the anharmonicity guessed from Poisson's ratio. In our test on 51 measured crystals, with r²SCAN's elastic constants, Slack's was typically off by a factor of 2.6, either way. The ground state's own program gives the stresses. Our own scripts fit the elastic constants to them, and apply the published formulas."}, "structure": {"cell": {"a": 4.527}, "sites": [["Cs", "1a", 0, 0, 0], ["I", "1b", 0.5, 0.5, 0.5]], "relaxed_in": "optB86b-vdW", "starting_structure": "a measured one from the Crystallography Open Database"}, "values": {"longitudinal_sound_speed_of_a_polycrystal_in_km/s": 2.35, "shear_sound_speed_of_a_polycrystal_in_km/s": 1.38, "Debye_mean_of_the_sound_speeds_in_km/s": 1.53, "highest_sound_speed_in_any_direction_in_km/s": 2.37, "lowest_sound_speed_in_any_direction_in_km/s": 1.37, "acoustic_impedance_of_a_polycrystal_in_MRayl": 10.9, "Debye_temperature_from_the_elastic_constants_in_K": 127, "least_lattice_thermal_conductivity_at_300_K_by_Cahill's_model_in_W/(m_K)": 0.22, "lattice_thermal_conductivity_at_300_K_by_Slack's_formula_in_W/(m_K)": 3.1}, "notes_on_the_results": {"notes": ["Sound, from the elastic constants by VASP's optB86b-vdW: in a polycrystal 2.35 km/s lengthwise and 1.38 in shear, from a bulk modulus of 13.9 GPa, a shear modulus of 8.9 GPa and a density of 4.65 g/cm³. Its acoustic impedance is 10.9 MRayl.", "The three waves' speeds in km/s are 2.37, 1.37 and 1.37 along a. Over all directions they range from 1.37 to 2.37.", "Debye temperature: 127 K, from a mean speed of 1.53 km/s, which is over the single crystal's directions and weights the slowest waves most.", "Cahill's model gives 0.22 W/(m K) at 300 K for the conductivity that its lattice would have as a glass, which is roughly the least that it could have.", "Slack's formula gives 3.1 W/(m K) at 300 K, for 2 atoms in the primitive cell and a Grüneisen parameter of 1.43, which is only guessed from Poisson's ratio, 0.24. No scattering of phonons was calculated."]}, "run_times": {"this_calculation": ["The learned potential PET-OMat, finite-difference Hessian to precondition DFT's relaxation, 2 runs (2 atoms): 1 s each on 4 vCPUs (AMD EPYC).", "VASP, optB86b-vdW relaxation in a fixed cell for the elastic constants, 2 runs (2 atoms, 256 k-points, 1 step): 22 to 23 s each on 16 vCPUs (AMD EPYC).", "Together these used 12 vCPU-minutes."]}}